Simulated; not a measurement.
{"material": "amorphous SiO₂/largely crystalline HfO₂ with an oxide layer of 75% Rb and 25% Nb", "family": "dipole layers between amorphous silica and largely crystalline hafnia", "design": {"dopant": "Nb", "codopant": "Rb", "share": 75}, "added_cations_1e14_per_cm2": {"Nb": 1.81, "Rb": 5.44}, "method": "Learned potentials made this structure. NEP89 quenched the two films, and PET-MAD relaxed them, and then, with every mass set to 25 u, melted the middle of the stack at 5000 K, held it at 3200 K for 4.5 ps, cooled it to 1400 K in 9 ps and then to 100 K, and relaxed it. r²SCAN at 500 eV (PAW, Γ point, dipole correction) then relaxed it for up to 12 steps, towards 0.12 eV/Å. Atoms tagged 0 stayed where the potentials put them, and those tagged 2 moved as one body. The undoped stacks' and crystalline oxides' values were calculated beforehand in the DFT code, with the same PAW files. A threshold shift is the vacuum step of a blank, which is the same stack with a layer of HfO₂, less this stack's.", "check_against_measurements": "This method missed its check: for six elements, differences between mean shifts were 0.32 V off, where 0.25 was allowed and predicting no change gives 0.44. That supports a large change's direction, and not its size. The other quantities are unchecked. No measured shift was compared for Nb. No measured shift was compared for Rb.", "limits": "There is no silicon channel, gate metal or fixed charge, and the layer was put at the interface by hand. The potentials have no explicit long-range electrostatics. PET-MAD's energies favour large dipoles more than r²SCAN's do, so it probably exaggerates differences between layers. The slab's free faces can set its gap. The melt's height is fixed by an assumed volume for each oxide, which the added thickness mostly repeats.", "note": "This is one small glass. Its step scatters from glass to glass by 0.6 to 1.2 V, depending on the layer, so only the mean of many is a prediction. A state's shares are as the DFT code divides it among the atoms, and another division would give other shares.", "zero_of_the_shifts": "The blank only adds HfO₂ to HfO₂, which should shift nothing, yet its vacuum step lies 0.26 ± 0.05 V from that of the stack with no layer, for an unknown cause. So the zero of these shifts is unsure by about that much, and those from the blank were mostly more negative than the measured ones.", "threshold_shift_of_all_cells_V": {"mean": -1.664, "standard_error": 0.115, "cells": 126, "mean_from_the_stack_with_no_layer": -1.396}, "r2SCAN": {"vacuum_step_hafnia_less_silica_eV": 0.58, "slab_gap_eV": 3.384, "highest_filled_state_shares": {"O": 0.96, "Si": 0.0, "Hf": 0.04, "Rb": 0.0, "Nb": 0.0}, "lowest_empty_state_shares": {"O": 0.68, "Si": 0.3, "Hf": 0.0, "Rb": 0.03, "Nb": 0.0}, "threshold_shift_V": -1.556, "largest_force_left_eV_per_angstrom": 0.365, "dopants": {"Nb": {"effective_coordination_number": 4.08, "oxygen_bond_angstrom": 1.878, "share_of_its_oxygens_on_Si": 0.22, "share_of_its_oxygens_on_Hf": 0.44}, "Rb": {"effective_coordination_number": 5.36, "oxygen_bond_angstrom": 2.943, "share_of_its_oxygens_on_Si": 0.43, "share_of_its_oxygens_on_Hf": 0.5}}, "Si_O_Si_bridges": 46, "oxygens_on_one_Si": 4, "O_O_bonds": 0}, "structure_from_the_learned_potentials": {"cell_angstrom": [10.5, 10.5, 30.0], "elements": "O O O O O O Si O Si Si Si O O O O O Si Si Si O O O O O O Si Si Si O O O Si O O O O Si O O O O Si O O O O Si Si O O Si Si O O Si O O O O O Si Si Si Si O O O Si O O O Si O O Hf O O Hf O Hf O O O Hf O Hf O O O O Hf O Hf Hf Hf Hf O O O O O O Hf O O O Hf O Hf O O O O Hf O O Hf Hf O O O Hf O O Hf O Hf O O O Hf Hf O O O Hf Hf O O O O Hf O O Rb Nb Rb O Nb O O Rb Rb Rb O O O O Rb O", "tags": "1011100110110100010100100110001000010111100100001000111100111110010101012111221222212211122121112112112221111211222212122112211221112212211122211111111111111111", "positions_angstrom": [[5.992, 0.233, 11.895], [5.072, 6.774, 6.68], [3.885, 3.897, 10.53], [8.153, 4.392, 12.002], [0.482, 8.441, 12.2], [7.881, 7.636, 6.343], [1.552, 8.604, 6.685], [6.404, 8.346, 11.034], [4.293, 5.367, 9.918], [4.148, 9.952, 6.518], [7.153, 9.803, 11.179], [5.865, 5.779, 9.975], [2.979, 3.093, 6.587], [0.256, 0.578, 12.583], [3.766, 5.393, 8.41], [9.77, 1.144, 8.774], [4.413, 2.364, 6.818], [4.087, 8.76, 14.13], [8.202, 1.289, 9.178], [4.002, 4.672, 12.973], [1.189, 4.68, 8.169], [5.832, 3.13, 6.51], [8.635, 9.611, 11.826], [2.469, 7.542, 7.55], [9.342, 5.638, 5.621], [0.761, 6.925, 11.805], [4.368, 0.463, 12.006], [9.357, 4.074, 6.068], [6.7, 7.83, 8.534], [0.802, 9.751, 7.549], [0.975, 6.614, 10.194], [0.252, 5.694, 9.03], [4.373, 0.968, 5.97], [9.897, 6.681, 8.029], [2.63, 5.498, 6.087], [8.196, 6.646, 10.456], [3.447, 0.871, 8.972], [8.04, 2.41, 10.326], [0.414, 9.931, 10.163], [3.912, 1.99, 12.553], [9.969, 6.047, 12.263], [7.42, 2.819, 6.79], [1.883, 1.278, 8.788], [1.923, 6.313, 12.766], [0.444, 3.66, 5.98], [4.423, 2.023, 8.407], [1.805, 4.212, 6.712], [0.62, 0.262, 8.788], [5.458, 9.202, 14.806], [3.784, 10.035, 8.11], [9.432, 7.019, 6.489], [6.34, 7.835, 6.957], [3.684, 9.844, 12.935], [9.822, 4.712, 9.953], [6.742, 7.151, 9.982], [3.672, 6.436, 10.957], [8.34, 2.939, 5.382], [7.462, 1.465, 7.724], [4.39, 7.289, 13.351], [3.724, 0.512, 10.515], [4.441, 3.425, 12.001], [8.981, 5.433, 11.144], [3.518, 6.21, 12.56], [3.541, 6.37, 7.135], [8.438, 3.956, 7.466], [7.478, 10.447, 9.723], [2.795, 9.296, 5.812], [7.543, 2.903, 11.795], [5.598, 9.187, 6.392], [5.987, 3.243, 11.781], [0.24, 7.899, 5.946], [10.31, 9.869, 11.712], [7.851, 3.129, 22.6], [3.706, 4.879, 21.018], [10.395, 8.445, 19.03], [6.164, 3.444, 19.612], [7.85, 10.13, 22.6], [4.012, 1.376, 23.097], [9.14, 1.289, 20.935], [1.347, 6.625, 24.192], [7.894, 1.378, 24.557], [10.379, 6.627, 22.798], [10.378, 3.126, 22.8], [5.135, 1.755, 19.507], [2.642, 4.875, 24.568], [1.347, 3.125, 24.192], [6.255, 6.569, 19.185], [9.134, 8.442, 20.909], [4.624, 8.368, 17.196], [7.894, 4.877, 24.555], [6.601, 3.124, 24.187], [2.908, 5.777, 16.248], [9.264, 4.876, 23.084], [2.385, 3.294, 20.528], [7.896, 3.025, 20.44], [2.77, 1.067, 17.74], [0.201, 1.375, 24.613], [1.306, 4.92, 20.054], [9.115, 6.964, 18.814], [5.455, 1.374, 24.618], [6.591, 8.47, 20.754], [1.285, 1.535, 20.444], [1.347, 10.124, 24.193], [0.2, 4.876, 24.614], [2.601, 6.629, 22.611], [3.432, 0.298, 16.107], [10.321, 1.324, 19.043], [8.618, 4.898, 20.905], [2.45, 10.083, 20.505], [10.377, 10.125, 22.801], [3.389, 6.93, 18.782], [1.305, 8.237, 20.446], [5.125, 10.125, 22.805], [6.601, 6.624, 24.186], [2.642, 1.378, 24.569], [5.454, 8.374, 24.618], [5.154, 8.223, 19.256], [9.264, 1.376, 23.085], [7.123, 3.839, 15.294], [2.599, 3.13, 22.609], [7.852, 6.629, 22.599], [2.483, 6.474, 20.498], [1.33, 10.183, 18.698], [2.642, 8.378, 24.566], [4.014, 8.375, 23.095], [3.834, 10.349, 19.091], [7.851, 6.752, 20.362], [5.454, 4.875, 24.618], [7.893, 8.377, 24.554], [1.043, 7.745, 17.415], [7.745, 10.053, 20.364], [5.484, 10.288, 16.639], [0.2, 8.374, 24.614], [5.125, 3.125, 22.805], [6.378, 9.812, 18.54], [6.601, 10.124, 24.187], [9.265, 8.375, 23.084], [9.0, 2.785, 18.804], [3.782, 1.443, 21.049], [3.816, 8.404, 20.93], [5.126, 6.624, 22.803], [4.012, 4.875, 23.096], [2.599, 10.131, 22.61], [1.007, 1.974, 17.497], [0.512, 10.191, 15.18], [7.916, 2.25, 14.975], [7.043, 6.632, 14.236], [2.838, 8.37, 15.09], [2.836, 7.435, 16.866], [3.327, 2.794, 18.855], [9.206, 10.106, 18.822], [1.874, 3.331, 15.045], [0.966, 2.711, 11.22], [5.27, 4.676, 17.425], [9.648, 2.434, 15.365], [6.656, 1.193, 20.659], [5.038, 1.567, 17.522], [7.101, 0.734, 15.792], [10.151, 4.815, 17.473], [7.952, 1.979, 13.007]]}, "structure_after_r2SCAN": {"cell_angstrom": [10.5, 10.5, 30.0], "elements": "O O O O O O Si O Si Si Si O O O O O Si Si Si O O O O O O Si Si Si O O O Si O O O O Si O O O O Si O O O O Si Si O O Si Si O O Si O O O O O Si Si Si Si O O O Si O O O Si O O Hf O O Hf O Hf O O O Hf O Hf O O O O Hf O Hf Hf Hf Hf O O O O O O Hf O O O Hf O Hf O O O O Hf O O Hf Hf O O O Hf O O Hf O Hf O O O Hf Hf O O O Hf Hf O O O O Hf O O Rb Nb Rb O Nb O O Rb Rb Rb O O O O Rb O", "tags": "1011100110110100010100100110001000010111100100001000111100111110010101012111221222212211122121112112112221111211222212122112211221112212211122211111111111111111", "positions_angstrom": [[6.069, 0.316, 11.871], [5.072, 6.774, 6.68], [4.244, 3.828, 10.476], [7.977, 4.554, 11.842], [0.445, 8.362, 12.162], [7.881, 7.636, 6.343], [1.552, 8.604, 6.685], [6.434, 8.395, 11.032], [4.42, 5.337, 9.878], [4.148, 9.952, 6.518], [7.207, 9.835, 11.202], [5.969, 5.816, 9.954], [2.979, 3.093, 6.587], [0.413, 0.442, 12.637], [3.766, 5.393, 8.41], [9.77, 1.144, 8.774], [4.413, 2.364, 6.818], [4.51, 8.726, 14.026], [8.202, 1.289, 9.178], [3.999, 4.64, 12.915], [1.189, 4.68, 8.169], [5.832, 3.13, 6.51], [8.685, 9.667, 11.835], [2.469, 7.542, 7.55], [9.342, 5.638, 5.621], [0.814, 6.875, 11.794], [4.433, 0.46, 11.973], [9.357, 4.074, 6.068], [6.7, 7.83, 8.534], [0.802, 9.751, 7.549], [1.016, 6.582, 10.178], [0.252, 5.694, 9.03], [4.373, 0.968, 5.97], [9.897, 6.681, 8.029], [2.63, 5.498, 6.087], [8.307, 6.787, 10.437], [3.447, 0.871, 8.972], [7.871, 2.48, 10.225], [0.417, 9.903, 10.146], [3.887, 1.967, 12.485], [10.058, 5.93, 12.236], [7.42, 2.819, 6.79], [1.883, 1.278, 8.788], [2.023, 6.379, 12.762], [0.444, 3.66, 5.98], [4.423, 2.023, 8.407], [1.805, 4.212, 6.712], [0.62, 0.262, 8.788], [5.982, 9.126, 14.476], [3.784, 10.035, 8.11], [9.432, 7.019, 6.489], [6.34, 7.835, 6.957], [3.864, 9.81, 12.938], [9.794, 4.722, 9.917], [6.812, 7.209, 9.999], [3.698, 6.349, 10.894], [8.34, 2.939, 5.382], [7.462, 1.465, 7.724], [4.608, 7.251, 13.188], [3.786, 0.45, 10.486], [4.546, 3.383, 12.018], [8.998, 5.499, 11.098], [3.612, 6.208, 12.509], [3.541, 6.37, 7.135], [8.438, 3.956, 7.466], [7.526, 10.433, 9.722], [2.795, 9.296, 5.812], [7.614, 2.975, 11.757], [5.598, 9.187, 6.392], [6.084, 3.079, 12.226], [0.24, 7.899, 5.946], [10.358, 9.828, 11.712], [8.912, 2.973, 22.494], [4.778, 4.731, 20.891], [11.365, 8.304, 19.005], [7.16, 3.115, 19.392], [8.911, 9.974, 22.495], [5.073, 1.22, 22.991], [10.174, 1.135, 20.832], [2.408, 6.469, 24.086], [8.955, 1.222, 24.451], [11.44, 6.471, 22.692], [11.439, 2.97, 22.694], [6.202, 1.354, 19.325], [3.702, 4.719, 24.462], [2.408, 2.969, 24.087], [7.258, 6.479, 19.006], [10.157, 8.283, 20.809], [5.616, 8.271, 17.022], [8.955, 4.721, 24.449], [7.662, 2.968, 24.081], [3.961, 5.696, 16.084], [10.325, 4.72, 22.979], [3.492, 3.121, 20.425], [8.85, 2.856, 20.332], [3.678, 0.923, 17.635], [1.262, 1.219, 24.507], [2.385, 4.744, 19.945], [10.065, 6.85, 18.687], [6.516, 1.218, 24.512], [7.597, 8.33, 20.625], [2.332, 1.378, 20.313], [2.408, 9.968, 24.087], [1.261, 4.72, 24.508], [3.662, 6.473, 22.505], [4.251, 0.227, 15.907], [11.279, 1.154, 18.986], [9.565, 4.743, 20.737], [3.429, 9.93, 20.422], [11.438, 9.969, 22.696], [4.442, 6.802, 18.685], [2.333, 8.067, 20.371], [6.186, 9.969, 22.699], [7.662, 6.468, 24.08], [3.702, 1.222, 24.464], [6.515, 8.218, 24.512], [6.159, 8.139, 19.147], [10.325, 1.22, 22.979], [7.743, 3.6, 15.232], [3.66, 2.974, 22.504], [8.913, 6.473, 22.494], [3.529, 6.313, 20.417], [2.23, 10.008, 18.614], [3.703, 8.222, 24.461], [5.074, 8.219, 22.99], [4.718, 10.134, 18.913], [8.832, 6.602, 20.238], [6.515, 4.719, 24.512], [8.954, 8.221, 24.449], [2.016, 7.453, 17.458], [8.75, 9.93, 20.322], [6.271, 10.177, 16.35], [1.261, 8.218, 24.509], [6.186, 2.969, 22.699], [7.232, 9.913, 18.55], [7.662, 9.968, 24.081], [10.326, 8.219, 22.979], [9.968, 2.604, 18.703], [4.846, 1.231, 20.907], [4.858, 8.262, 20.816], [6.186, 6.468, 22.698], [5.073, 4.719, 22.991], [3.66, 9.975, 22.505], [1.908, 1.806, 17.373], [1.176, 10.128, 15.164], [8.647, 2.136, 14.759], [7.111, 6.35, 14.586], [3.444, 8.316, 15.165], [3.782, 7.29, 16.844], [4.336, 2.573, 18.724], [10.141, 9.95, 18.727], [2.795, 3.241, 15.208], [0.756, 2.916, 12.174], [6.125, 4.469, 17.475], [10.401, 2.464, 14.988], [7.663, 1.046, 20.666], [5.918, 1.389, 17.293], [7.947, 0.518, 15.496], [11.167, 4.683, 17.549], [8.505, 2.129, 12.767]]}, "run_times": ["melt and quench of 2 cells with the learned potential PET-MAD, 64 runs (160 atoms): 2,134 to 6,205 s each on 4 vCPUs (AMD EPYC, Intel Xeon).", "r²SCAN relaxation, 126 runs (160 atoms): 122 to 906 s each on 16 vCPUs (AMD EPYC, Intel Xeon).", "HSE06 single point, 4 runs (160 atoms): 405 to 897 s each on 16 vCPUs (AMD EPYC, Intel Xeon)."]}